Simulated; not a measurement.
{"formula": "C6H26N4O10S2", "space_group": "P-1", "property": "spin–orbit splittings at the band edges", "method": {"name": "r²SCAN with spin–orbit coupling", "program": "dft", "known_error": "In our tests on 11 semiconductors with no atom heavier than tellurium, r²SCAN's split-off energies were typically 5% under the measured ones (in Carrier and Wei, arXiv:cond-mat/0403409), while its gaps are usually too narrow, and its spin splittings have had only one test against measurement (Sakano et al., arXiv:1205.3005)."}, "notes": ["The bands, and so the gap, were made self-consistent with spin–orbit coupling, with no atom moved.", "The crystal has an inversion, which with time reversal keeps every level twofold, so no band's spins are split.", "Coordinates of k are in the reciprocal axes of the conventional cell.", "The remaining notes are on the crystal's structure and ground state.", "In a crystal of molecules, the gap in r²SCAN+rVV10 was typically 35 to 45% narrower than by G₀W₀ in our tests."], "values": {"r²SCAN_gap_without_the_coupling_eV": 6.25, "r²SCAN_gap_with_the_coupling_eV": 6.25, "valence_top_at": "zone-boundary point k = (0.5, −0.5, 0)", "conduction_bottom_at": "Γ", "valence_spin_splitting_meV": 0, "valence_spin_splitting_coefficient_α_eV_Å": 0, "conduction_spin_splitting_meV": 0, "conduction_spin_splitting_coefficient_α_eV_Å": 0}, "structure": {"cell": {"a": 7.253, "b": 7.184, "c": 8.232, "alpha": 88.49, "beta": 101.35, "gamma": 113.53}, "sites": [["C", "2i", 0.0067, 0.4558, 0.0848], ["C", "2i", 0.2237, 0.3287, 0.2889], ["C", "2i", 0.392, 0.2515, 0.31], ["H", "2i", 0.0258, 0.2661, 0.6023], ["H", "2i", 0.031, 0.5666, 0.1836], ["H", "2i", 0.0798, 0.2119, 0.3097], ["H", "2i", 0.1315, 0.6795, 0.9084], ["H", "2i", 0.1596, 0.283, 0.0293], ["H", "2i", 0.1768, 0.8336, 0.5317], ["H", "2i", 0.2691, 0.4591, 0.3752], ["H", "2i", 0.229, 0.9358, 0.2866], ["H", "2i", 0.2473, 0.0458, 0.1011], ["H", "2i", 0.3164, 0.5248, 0.1029], ["H", "2i", 0.4384, 0.2341, 0.4418], ["H", "2i", 0.454, 0.0241, 0.2205], ["H", "2i", 0.4748, 0.6415, 0.7341], ["O", "2i", 0.1214, 0.7629, 0.4216], ["O", "2i", 0.1344, 0.0946, 0.8909], ["O", "2i", 0.2821, 0.2974, 0.6714], ["O", "2i", 0.3005, 0.9689, 0.7208], ["O", "2i", 0.4965, 0.7473, 0.0809], ["N", "2i", 0.1844, 0.3971, 0.1176], ["N", "2i", 0.3234, 0.05, 0.2217], ["S", "2i", 0.3059, 0.156, 0.7984]], "relaxed_in": "r²SCAN+rVV10", "starting_structure": "a measured one from the Crystallography Open Database"}, "ground_state": {"method": "r²SCAN+rVV10", "program": "dft", "energy_above_hull_meV_per_atom": 86, "magnetic_order": "none"}, "notes_on_the_results": {"notes": ["Without the coupling, neither edge is a threefold level that lies clear of the other bands, so no split-off energy is given."]}, "run_times": {"this_property": ["r²SCAN single point, 2 runs (48 atoms): 7 s (36 k-points) and 15 s (120 k-points) on 16 vCPUs (AMD EPYC).", "r²SCAN single point with band energies, 2 runs (48 atoms, 36 k-points): 12 s (bands at 117 k-points) and 13 s (bands at 44 k-points) on 16 vCPUs (AMD EPYC).", "r²SCAN+SOC single point with band energies (48 atoms, 36 k-points, with a search for the band edges over many further k-points): 28 s on 16 vCPUs (AMD EPYC).", "Together these used 20 vCPU-minutes."]}}